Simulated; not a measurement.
{"formula": "YCuAl", "space_group": "P-62m", "property": "dilute substitutional solute", "of": {"solute": "Zn"}, "method": {"name": "r²SCAN supercell, relaxed in a fixed cell and corrected for its strain", "program": "dft", "known_error": "In pure non-magnetic metals, plain r²SCAN missed 22 measured heats of solution by 0.13 eV on average and up to 0.5, 32 changes of volume by 0.6 Å³ and up to 3.8, with transition metals' the worst, and 18 bindings with a vacancy by 0.07 eV and up to 0.2, and all three heats at saturation were 0.3 to 0.7 eV too high; no compound was checked."}, "notes": ["One atom of Zn took the place of one of Cu or Al or Y in a supercell of 54 atoms that repeats every 10.6 Å, and the atoms were relaxed in the fixed cell. Each of four unlike sites was calculated.", "An element's sites are numbered in the order in which the structure lists them."], "caution": "The crystal's structure or ground state is in some doubt; see the notes after the results.", "structure": {"cell": {"a": 7.034, "c": 3.995}, "sites": [["Y", "3f", 0.4147, 0, 0], ["Cu", "1a", 0, 0, 0], ["Cu", "2d", "1/3", "2/3", 0.5], ["Al", "3g", 0.7668, 0, 0.5]], "relaxed_in": "r²SCAN", "starting_structure": "a calculated one from the Materials Project"}, "values": {"replaces": "Cu", "site": ["Cu", "2d", "1/3", "2/3", 0.5], "heat_of_solution_from_its_element_eV": -0.71, "chemical_potential_of_the_replaced_atom_for_that_heat_from_its_element_eV": -0.52, "heat_of_solution_at_saturation_eV": -0.09, "change_of_volume_Å3_per_solute_atom": 3.2}, "ground_state": {"method": "r²SCAN", "program": "dft", "energy_above_hull_meV_per_atom": 0, "magnetic_order": "none"}, "notes_on_the_results": {"notes": ["Its heat of solution on Cu2 is −0.71 eV, counted from hcp Zn (space group P6_3/mmc), so dissolving it gives off heat. That is for the growth of the host that favours the solute most, with a chemical potential, counted from the element at 0 K, of −0.52 eV for Cu, in equilibrium with solid YAl from the Materials Project. The heat would be −0.51 eV on Al, −0.43 eV on Cu1 and 1.26 eV on Y, in the growth that favours each. So those differences needn't be site preferences. The Zn prefers the site of Cu2 to that of Al by 0.36 eV where the host is grown poorest in Cu, the site of Cu2 to that of Al by 0.14 eV where it is poorest in Al, and the site of Cu2 to that of Al by 0.23 eV where it is poorest in Y. At saturation the heat on Cu2 is −0.09 eV, with chemical potentials, counted from the elements at 0 K, of −0.43 eV for Zn and −0.33 eV for Cu, in equilibrium with solid Y₂Zn₃Al (structure by analogy) and solid YAl₂ from the Materials Project. That heat depends on how stable solid Y₂Zn₃Al really is, for which only a predicted structure was used. With little or no cost even then, it may dissolve far beyond the dilute limit, or form a compound that isn't listed.", "With the Zn on Cu2, relaxing moves the nearest atoms: 3 Al by under 0.01 Å; 6 Y by 0.04 Å outwards. The Zn stays on the site, and as nearest neighbours has 3 Al at 2.77 Å and 6 Y at 2.95 Å. By the cell's stress and the host's bulk modulus, each atom of Zn would swell the crystal by 3.2 Å³, or 17% of a mean atom's volume. This state has no moments, and no run started with one on the solute.", "On Al the Zn would change the volume by −1.2 Å³, and has 4 Cu at 2.63 to 2.80 Å, 2 Al at 2.84 Å and 2 Y at 3.14 Å. On Cu1 it would change the volume by +3.1 Å³, and has 6 Al at 2.64 Å and 3 Y at 2.95 Å. On Y it would change the volume by −12.6 Å³, and has 5 Cu at 2.75 Å and 6 Al at 3.14 to 3.22 Å.", "No site between the atoms was calculated. Each cell was relaxed again after the Zn had been pushed 0.3 Å off its place, so that no symmetry could hold it. That gained no more than 0.02 eV. A lower form may still have been missed. Zero-point motion and the entropy of vibrations are left out.", "The remaining notes are on the crystal's structure and ground state.", "Learned potentials relaxed some other structures of this formula and put them higher, and DFT didn't calculate them, so one may still be lower."]}, "run_times": {"this_property": ["Choice of a supercell: 2 s on 16 vCPUs (AMD EPYC).", "r²SCAN single point, 11 runs: from 36 s (9 atoms, 1,050 k-points) to 2.6 min (54 atoms, 3×3×3 k-mesh, spin-polarised) on 16 vCPUs, summing to 18 min.", "r²SCAN relaxation in a fixed cell, 12 runs (54 atoms, 3×3×3 k-mesh): from 20 s (3 steps) to 82 s (5 steps) on 16 vCPUs, summing to 10 min.", "Together these used 7.4 vCPU-hours.", "Its runs, timed or not, include those on the perfect crystal, but not any shared ones behind its elements' energies and its competing phases."]}}